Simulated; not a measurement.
{"formula": "MgAu6Al5", "space_group": "Cmmm", "property": "orbital make-up of the electronic states", "method": {"name": "r²SCAN, with Löwdin's projections of the states", "program": "our DFT code", "known_error": "In our tests on 61 crystals, our DFT code and VASP agreed within 0.05 eV on a centre and 1 point on a share nine times in ten, but another choice of orbitals often changes a share by 10 to 60% of itself, and typically moves a centre by 0.1 eV, or by 0.3 for an early metal's d and 0.7 for a metal's p."}, "notes": ["Our DFT code projects the states on free atoms' orbitals, made orthogonal by Löwdin's method, and our own script averages over energy, so counts and shares are approximate.", "A shell's centre is the mean energy of the middle 80% of its filled states, over all its element's atoms, and its marks are the means around their 10% and 90% points. Its count includes its share of the bonds, so a formally empty shell has one too.", "Energies are from the Fermi level, and states are counted down to −12 eV, or −17 for Al 3p. A shell may have gaps between its marks, so its centre is a mean and needn't be a level. Weight in a distant band can pull a mark far out, and the centre too.", "Densities of states are of both spins, and are converged to about 5%, except beside narrow peaks and in dips. Those at the Fermi level are averaged over about 0.1 eV, so beside a steep edge they take in its tail.", "These states are calculated without spin–orbit coupling, which would split Au 5d."], "caution": "Some of these results are doubtful; see the notes after them.", "structure": {"cell": {"a": 4.462, "b": 13.441, "c": 6.516}, "sites": [["Mg", "2a", 0, 0, 0], ["Au", "4l", 0, 0.5, 0.2646], ["Au", "8n", 0, 0.1711, 0.2489], ["Al", "2d", 0, 0, 0.5], ["Al", "4i", 0, 0.3383, 0], ["Al", "4j", 0, 0.3333, 0.5]], "relaxed_in": "r²SCAN", "starting_structure": "a calculated one from the Alexandria database"}, "values": {"filled_shells": {"Au 5d": {"electrons_per_atom": 9.6, "centre_eV": -6.01, "lower_mark_eV": -7.5, "upper_mark_eV": -4.3}, "Al 3p": {"electrons_per_atom": 2.5, "centre_eV": -5.0, "lower_mark_eV": -9.1, "upper_mark_eV": -1.1}}, "states_at_the_fermi_level_per_eV_per_atom": 0.25, "mean_states_per_eV_per_atom_in_ranges_from_the_fermi_level": {"−1.5 to 0 eV": 0.25, "−0.3 to 0 eV": 0.24, "0 to 0.3 eV": 0.28, "0 to 1.5 eV": 0.34}, "shares_at_the_fermi_level_percent": {"Al 3p": 33, "Au 5d": 12, "the rest": 55}, "states_at_the_fermi_level_per_eV_per_atom_of_its_element": {"Au 5d": 0.063, "Al 3p": 0.2}}, "ground_state": {"method": "r²SCAN", "program": "our DFT code", "energy_above_hull_meV_per_atom": 125, "magnetic_order": "none"}, "notes_on_the_results": {"notes": ["Within 1.5 eV of the Fermi level the density of states, per eV and atom and averaged over about 0.1 eV, is highest (0.40) at +1.30 eV. Within 1.5 eV of the Fermi level it is lowest (0.24) at −0.10 eV.", "The rest of the states lies in shells that aren't named, such as most elements' outer s, or in no orbital, as between the atoms. At the Fermi level it is so large that the named shells are a poor description. Most metals' empty p shells aren't projected on, so their neighbours' counts and shares take in part of that weight."]}, "run_times": {"this_property": ["Our DFT code, r²SCAN single point with density of states (12 atoms, 486 k-points, 2,560-point k-mesh for the density of states): 52 s on 16 vCPUs (Intel Xeon)."]}}